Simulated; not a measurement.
{"formula": "LaRuIn4", "space_group": "Cmcm", "property": "relaxed structure and formation energy", "method": {"name": "r²SCAN", "program": "dft", "known_error": "On alloys and other crystals with few anions or none in our tests, it missed measured formation enthalpies by 0.05 eV per atom and volumes by 1.5% on average. Its competing phases and elements may have used any of our builds. Put on one zero, their energies agreed within 0.13 meV per atom in nine of ten, but about one magnetic run in fifty ended in another state."}, "notes": ["A learned potential took the relaxation's first steps, and DFT finished it. No distortion of lower symmetry was looked for, except any that an order of spins or orbitals brings, so the crystal may be unstable against one.", "The hull is built from a list of measured and predicted phases of these elements, in the same method. Most of those were relaxed by a learned potential and then loosely by DFT, which in a few left the potential's cell as it was.", "In our tests the cohesive energies of 22 transition metals missed by 0.4 eV per atom on average, and a compound carries its elements' errors in proportion.", "The states at the Fermi level are averaged over about 0.1 eV.", "A label such as In1 counts that element's sites, in the structure's order.", "The formation energy is relative to double hcp La, hcp Ru and tetragonal In.", "Our list of phases has no other structure of this formula, so none was compared."], "values": {"formation_energy_eV_per_atom": -0.422, "energy_above_hull_meV_per_atom": 35, "cohesive_energy_eV_per_atom": 3.73, "band_gap_eV": 0.0, "states_at_fermi_level_per_eV_per_atom": 0.47, "unenhanced_sommerfeld_coefficient_mJ_per_K2_per_mol_of_atoms": 1.1, "density_g_per_cm3": 8.1, "volume_Å3_per_atom": 23.89, "magnetic_order": "none", "dimensions_of_bonding": 3, "is_polar": false, "nearest_neighbours_Å": {"Ru–In": 2.66, "In–In": 2.94, "La–In": 3.35}, "neighbours": {"La": "13 In at 3.35 to 3.80 Å and 2 Ru at 3.40 Å", "Ru": "7 In (1 at 2.66, 2 at 2.67 and 4 at 2.78 Å) and 2 La at 3.40 Å", "In1": "8 In (4 at 3.18, 2 at 3.23 and 2 at 3.70 Å) and 4 La at 3.61 Å [distorted cuboctahedron]", "In2": "1 Ru at 2.66 Å, 8 In (4 at 3.18 and 4 at 3.32 Å) and 3 La (1 at 3.40 and 2 at 3.80 Å) [distorted cuboctahedron]", "In3": "3 Ru (1 at 2.67 and 2 at 2.78 Å), 6 In at 2.94 to 3.32 Å and 3 La (2 at 3.35 and 1 at 3.58 Å)"}, "lowest_mixture_of_other_formulas": [{"formula": "La4RuIn12", "space_group": "Im-3m", "share_of_atoms": 0.708, "formation_energy_eV_per_atom": -0.57, "structure_is_by_analogy": true}, {"formula": "RuIn3", "space_group": "P4_2/mnm", "share_of_atoms": 0.222, "formation_energy_eV_per_atom": -0.243, "structure_is_from": "the Materials Project"}, {"formula": "Ru", "share_of_atoms": 0.069}], "energy_above_that_mixture_meV_per_atom": 35}, "structure": {"cell": {"a": 4.506, "b": 17.21, "c": 7.395}, "sites": [["La", "4c", 0, 0.3761, 0.25], ["Ru", "4c", 0, 0.7281, 0.25], ["In", "4a", 0, 0, 0], ["In", "4c", 0, 0.5734, 0.25], ["In", "8f", 0, 0.1863, 0.0514]], "relaxed_in": "r²SCAN", "before_relaxation": {"source": "a calculated one from the Alexandria database", "space_group": "Cmcm", "cell": {"a": 4.522, "b": 17.285, "c": 7.456}, "sites": [["La", "4c", 0, 0.3751, 0.25], ["Ru", "4c", 0, 0.7283, 0.25], ["In", "4a", 0, 0, 0], ["In", "4c", 0, 0.5726, 0.25], ["In", "8f", 0, 0.1852, 0.0506]]}}, "notes_on_the_results": {"notes": ["No lower state came from starting with parallel or opposed spins."]}, "run_times": {"relaxation_and_ground_state": ["The learned potential PET-MAD, first guess at the structure, which DFT may not use (12 atoms): 16 s on 4 vCPUs (AMD EPYC).", "r²SCAN single point, 3 runs (12 atoms): from 17 s (192 k-points, light settings) to 21 s (144 k-points, light settings) on 4 vCPUs (Intel Xeon), summing to 58 s.", "r²SCAN single point, 9 runs: from 7 s (12 atoms, 144 k-points, spin-polarised, light settings) to 29 s (24 atoms, 96 k-points, spin-polarised, light settings) on 16 vCPUs, summing to 2.0 min.", "r²SCAN relaxation (12 atoms, 160 k-points, 5 steps): 10 s on 16 vCPUs (AMD EPYC).", "r²SCAN single point with band energies (12 atoms, 162 k-points, bands at 152 k-points): 11 s on 16 vCPUs (AMD EPYC).", "Together these used 43 vCPU-minutes."]}}